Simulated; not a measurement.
{"formula": "CuFeSe2", "space_group": "P-42m", "property": "relaxed structure and ground state", "method": {"name": "r²SCAN0", "program": "dft", "in_general": "The crystal is relaxed with density functional theory in a plane-wave PAW code, using r²SCAN0, a hybrid of r²SCAN with a quarter of exact exchange, with spin. DFT starts from a learned potential's guess (PET-MAD or PET-OMat) where that lies near the starting structure, and from the starting structure too where the guess goes far. A few collinear magnetic orders are tried wherever a moment survives, and the relaxation keeps the starting symmetry unless such an order lowers it. All this is at 0 K, for perfectly ordered crystals, without zero-point energy, spin–orbit coupling, a Hubbard U or long-range dispersion forces. Here r²SCAN relaxes each crystal first and searches its magnetic orders. r²SCAN0 then relaxes it again on a coarser k-mesh, and its energy is corrected to the usual mesh by the change that r²SCAN shows between the two. In HSE06, where we tested it, that leaves an error of about 2 meV per atom in an insulator, and up to 20 in a metal. Where both functionals give a crystal no moments and a gap of over 0.15 eV, and r²SCAN shows that the coarser mesh displaces its structure, that is corrected in the same way.", "caveats": ["X-rays barely tell Cu from Fe. Here Fe is on two sites in equal numbers, as Mössbauer spectra show. The structure was published in P-42c, but lies within 0.1 Å of one in P-42m with half the cell."]}, "caution": "Some of these results are doubtful; see the notes after them.", "structure": {"cell": {"a": 5.616, "c": 5.748}, "sites": [["Cu", "2e", 0.5, 0, 0], ["Fe", "1a", 0, 0, 0], ["Fe", "1c", 0, 0, 0.5], ["Se", "4n", 0.2425, 0.2425, 0.2505]], "relaxed_in": "r²SCAN0", "starting_structure": "a guess, made by exchanging Cu and Fe in an entry of the Crystallography Open Database", "before_relaxation": {"space_group": "P-42c", "cell": {"a": 5.53, "c": 11.049}, "sites": [["Fe", "2a", 0, 0, 0.25], ["Fe", "2e", 0, 0, 0], ["Cu", "4m", 0, 0.5, 0.0001], ["Se", "8n", 0.2487, 0.2597, 0.1254]]}}, "values": {"volume_Å3_per_atom": 22.67, "density_g_per_cm3": 5.08, "formation_energy_eV_per_atom": -0.562, "band_gap_eV": 2.38, "least_direct_gap_eV": 2.47, "magnetic_order": "antiferromagnetic", "net_spin_moment_μB_per_formula_unit": 0.0, "largest_atomic_spin_moment_μB": 3.79}, "notes_on_the_results": {"notes": ["Relaxed CuFeSe₂: space group P-42m, 8 atoms in the primitive cell, 22.67 Å³ per atom, 5.08 g/cm³", "The crystal began in space group P-42c with 16 atoms in the primitive cell, and ended within 0.03 Å of this higher symmetry.", "Neighbours: Cu has 4 Se at 2.45 Å and 2 Fe at 2.81 Å [CuSe₄ tetrahedron]. Fe1 has 4 Se at 2.40 Å, 4 Cu at 2.81 Å and 2 Fe at 2.87 Å [FeSe₄ tetrahedron]. Fe2 has 4 Se at 2.40 Å and 2 Fe at 2.87 Å [FeSe₄ tetrahedron]. Se has 2 Fe at 2.40 Å and 2 Cu at 2.45 Å. The shortest Cu–Cu distance is 3.97 Å.", "DFT ends in this structure both from the starting structure and from a learned potential's guess.", "Formation energy: −0.562 eV per atom, from fcc Cu (space group Fm-3m), ferromagnetic bcc Fe (space group Im-3m) and trigonal Se (space group P3_121).", "Magnetism: antiferromagnetic, with no net moment. Spins are opposed in all of the Fe1–Fe2 pairs at 2.87 Å. The spins form alternating (102) layers, 2.6 Å apart. The moments within atomic spheres, whose radii are about 0.4 of each atom's shortest bond and so grow with it, are Fe2 ±3.79; Fe1 ±3.69; Cu ±0.04 and 0.00 μB. r²SCAN searched the magnetic orders from 16 collinear starts, and its best with opposed spins was then relaxed in r²SCAN0, as were parallel spins. In r²SCAN0 it lies 634 meV per Fe below them, give or take 80 on these k-meshes. Only one of the two has a gap, so they may differ in the state of their orbitals and not just in the coupling of their spins. So that difference isn't given as the energy between orders. In r²SCAN itself, the best order with opposed spins lies 374 meV per Fe below parallel spins.", "r²SCAN had relaxed the crystal to 21.46 Å³ per atom.", "In our tests HSE06 gave gaps of over 1 eV to several magnetic chalcogenides of V to Ni that may really be metals. So this one's gap may be false too, and its energy and structure are less sure than usual.", "The first relaxation, in r²SCAN, removed the written distortion, so r²SCAN0 was also started from the starting structure. That start ended within 4 meV per atom of the first, which is too near to rank them on these k-meshes. The first one's result is given.", "Band gap (r²SCAN0): 2.38 eV, indirect. The least direct gap is 2.47 eV. That is in the zone of the magnetic cell, which is twice as large as the crystal's primitive cell and folds its bands. On this structure r²SCAN's gap is 0.57 eV, and its least direct gap is 0.77 eV."], "on_the_method": {"caveats": ["In our tests HSE06 gave gaps of over 1 eV to several magnetic chalcogenides of V to Ni that may really be metals. So this one's gap may be false too, and its energy and structure are less sure than usual."]}}, "run_times": {"this_calculation": ["The learned potential PET-OMat, first guess at the structure, which DFT may not use (16 atoms): 8 s on 4 vCPUs (Intel Xeon).", "r²SCAN single point, 24 runs: from 8 s (16 atoms, 8 k-points, spin-polarised) to 89 s (16 atoms, 128 k-points, spin-polarised, light settings) on 4 vCPUs (AMD EPYC), summing to 13 min.", "r²SCAN single point, 27 runs (spin-polarised): from 20 s (16 atoms, 75 k-points, light settings) to 1.7 min (16 atoms, 100 k-points, light settings) on 16 vCPUs, summing to 22 min.", "r²SCAN relaxation, 7 runs: from 17 s (16 atoms, 75 k-points, spin-polarised, 4 steps) to 4.0 min (32 atoms, 32 k-points, spin-polarised, 6 steps) on 16 vCPUs, summing to 8.9 min.", "r²SCAN0 single point, 2 runs (32 atoms, spin-polarised): 57 s (4 k-points) and 94 s (8 k-points) on 32 vCPUs (AMD EPYC).", "r²SCAN0 single point (16 atoms, 18 k-points, spin-polarised): 59 s on 16 vCPUs (Intel Xeon).", "PBEsol+U single point, 4 runs (spin-polarised): from 8 s (16 atoms, 8 k-points) to 17 s (32 atoms, 4 k-points) on 4 vCPUs (AMD EPYC), summing to 49 s.", "r²SCAN0 single point, 2 runs (32 atoms, spin-polarised): 6.0 min (4 k-points) and 6.5 min (8 k-points) on 32 vCPUs (AMD EPYC).", "r²SCAN0 single point, 4 runs (16 atoms, spin-polarised): from 3.8 min (8 k-points) to 13 min (16 k-points) on 16 vCPUs, summing to 29 min.", "PBEsol+U single point, 5 runs (16 atoms, 8 k-points, spin-polarised): 16 s to 1.7 min each on 4 vCPUs (AMD EPYC), summing to 3.1 min.", "PBEsol+U search for the lowest filling of the orbitals, 2 runs (16 atoms, 8 k-points, spin-polarised, light settings): 98 s to 2.1 min each on 4 vCPUs (AMD EPYC).", "r²SCAN0 relaxation, 2 runs (32 atoms, spin-polarised, 5 steps): 2.1 min (4 k-points) and 4.4 min (8 k-points) on 32 vCPUs (AMD EPYC).", "r²SCAN0 relaxation, 2 runs (16 atoms, spin-polarised): 17 min (8 k-points, 5 steps) and 37 min (16 k-points, 6 steps) on 16 vCPUs (AMD EPYC).", "r²SCAN single point with band energies, 2 runs (16 atoms, 120 k-points, spin-polarised): 24 s (bands at 30 k-points) and 97 s (bands at 86 k-points) on 16 vCPUs.", "r²SCAN0 single point with band energies (16 atoms, 18 k-points, bands at 6 k-points, spin-polarised): 97 s on 16 vCPUs (AMD EPYC).", "Together these used 45 vCPU-hours."]}}